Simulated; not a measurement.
{"formula": "SnGe2F6", "space_group": "C2/c", "property": "dielectric response", "method": {"name": "r²SCAN perturbation theory for the field, and r²SCAN+rVV10 finite displacements for the vibrations, at 0 K", "program": "dft", "known_error": "In our tests against measurements, in r²SCAN, electronic permittivities of main-group and closed-shell compounds were typically 4% too high (65 crystals), and static ones under 20 were 4% off (85, mostly measured at room temperature)."}, "notes": ["The indices and the reflectance, at normal incidence, hold well below the gap and above the vibrations, and the polarisability is by Clausius and Mossotti's relation. A single permittivity is a mean over directions, and the single index and the reflectance follow from the mean electronic permittivity. The principal indices are listed lowest first, and the birefringence is their spread.", "Tensors have x along a and y in the plane of a and b, and a Born tensor is that of the atom at its site's listed position, with a row for each direction of the field. An element's sites are numbered in the structure's order.", "The listed frequencies are harmonic, at Γ and transverse, with each degenerate set given once. Stability away from Γ wasn't calculated.", "The values leave out spin–orbit coupling.", "The remaining notes are on the crystal's structure and ground state.", "The gap of a halide in r²SCAN+rVV10 is typically 25 to 35% too narrow, by our tests."], "caution": "Some of these results are doubtful; see the notes after them.", "values": {"static_permittivity": 17.0, "electronic_permittivity": 3.09, "ionic_permittivity": 13.9, "refractive_index": 1.76, "principal_refractive_indices": [1.736, 1.763, 1.773], "birefringence": 0.037, "reflectance_below_the_gap": 0.075, "electronic_polarisability_Å3_per_formula_unit": 14.0, "static_permittivity_tensor": [[24.3, 0, -0.5], [0, 7.82, 0], [-0.5, 0, 19.0]], "electronic_permittivity_tensor": [[3.12, 0, -0.02], [0, 3.01, 0], [-0.02, 0, 3.13]], "born_charges_e": [{"site": "Sn", "mean": 3.24, "tensor": [[3.38, 0, 0.24], [0, 3.0, 0], [0.64, 0, 3.35]]}, {"site": "Ge", "mean": 2.49, "tensor": [[2.26, 0.18, 0.2], [0.2, 2.45, 0], [-0.14, -0.13, 2.75]]}, {"site": "F1", "mean": -1.46, "tensor": [[-1.89, -1.05, -0.54], [-0.95, -1.35, -0.2], [-0.25, 0.04, -1.12]]}, {"site": "F2", "mean": -1.41, "tensor": [[-0.99, 0.14, 0.28], [0.11, -0.7, -0.21], [0.02, -0.11, -2.53]]}, {"site": "F3", "mean": -1.25, "tensor": [[-1.07, 0.12, -0.07], [0.16, -1.89, 0.53], [0.05, 0.25, -0.77]]}], "infrared_active_frequencies_cm-1": [44, 50, 53, 86, 87, 89, 96, 108, 123, 138, 160, 175, 210, 234, 241, 251, 297, 330, 340, 405, 420, 446, 522, 536], "permittivity_that_each_adds": [1.68, 0.02, 2.97, 2.12, 0.07, 0.0, 3.26, 0.3, 0.23, 0.43, 0.44, 0.11, 0.23, 0.12, 0.2, 0.03, 0.38, 0.6, 0.01, 0.23, 0.26, 0.11, 0.07, 0.09], "other_optical_frequencies_cm-1": [8, 36, 48, 60, 71, 85, 89, 101, 112, 118, 126, 131, 145, 147, 189, 232, 245, 253, 292, 323, 325, 348, 377, 436, 450, 532, 545], "highest_polar_longitudinal_frequency_cm-1": 580}, "structure": {"cell": {"a": 10.652, "b": 9.67, "c": 7.577, "beta": 132.75}, "sites": [["Sn", "4e", 0, 0.1089, 0.25], ["Ge", "8f", 0.1555, 0.3749, 0.0901], ["F", "8f", 0.1058, 0.0701, 0.7139], ["F", "8f", 0.2062, 0.4032, 0.3788], ["F", "8f", 0.2293, 0.1965, 0.183]], "relaxed_in": "r²SCAN+rVV10", "starting_structure": "a calculated one from the Alexandria database"}, "ground_state": {"method": "r²SCAN+rVV10", "program": "dft", "energy_above_hull_meV_per_atom": 81, "magnetic_order": "none"}, "notes_on_the_results": {"notes": ["Of the 13.9 that the ions add to the mean permittivity, 3.26 comes from the vibration at 96 cm⁻¹ (kinetic energy 59% F and 34% Sn), 2.97 from that at 53 cm⁻¹ (58% F and 36% Sn) and 2.12 from that at 86 cm⁻¹ (82% F and 16% Sn). The lowest vibration that adds 0.1 or more is at 44 cm⁻¹ (60% Ge, 21% Sn and 19% F), and adds 1.68. The polar vibrations' mean frequency, weighted by what each adds and taken over inverse squares, is 72 cm⁻¹.", "The lowest optical vibration's kinetic energy is 53% Sn, 32% F and 15% Ge, and the highest one's 80% F and 20% Ge.", "The lowest frequency is too near zero to tell whether the crystal would distort, since for such a vibration a real one under 20 cm⁻¹ can't be told from an imaginary one.", "The structure's symmetry forbids piezoelectricity.", "The remaining notes are on the crystal's structure and ground state.", "Started from a learned potential's guess instead, DFT relaxes the crystal into another form, with space group C2/c and 17.38 Å³ per atom, which is 10 meV per atom lower, and which the energy above the hull doesn't count."]}, "run_times": {"this_property": ["r²SCAN+rVV10 finite-difference Γ-point phonons with their ground state (18 atoms, 32 k-points): 83 s on 16 vCPUs (AMD EPYC).", "r²SCAN DFPT permittivity and Born charges with their ground state (18 atoms, 32 k-points, further k-points of its own for the field's response): 14 s on 16 vCPUs (AMD EPYC).", "Together these used 26 vCPU-minutes."]}}